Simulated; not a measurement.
{"formula": "NiPt5", "space_group": "Cmmm", "property": "plasma frequency and Fermi velocity", "method": {"name": "r²SCAN", "program": "The DFT code and BoltzTraP2 26.3.1", "known_error": "In our tests on 28 metals, its plasma frequencies missed the measured ones by 13% in the median and were mostly too high, most of all in the magnets Fe and FeSn, at 1.7 and 2.6 times the measured."}, "notes": ["BoltzTraP2 interpolated the bands from 13090 irreducible k-points. The sums over the Fermi surface are at 300 K, without spin–orbit coupling, averaged over magnetic domains. The plasma frequency is Drude's, unscreened. All electrons are taken to have one mean free path λ, which isn't calculated. Correlations that make electrons heavier are left out.", "These are the figures of the magnetic order that is given, and can change much with that order.", "The remaining notes are on the crystal's structure and ground state.", "r²SCAN can give a metal moments that are too large, or that the real one lacks, and can choose the wrong order."], "caution": "The crystal's structure or ground state is in some doubt; see the notes after the results.", "values": {"plasma_frequency_eV": 5.55, "rms_fermi_velocity_1e5_m_per_s": 4.15, "resistivity_times_mean_free_path_1e-16_ohm_m2": 7.7, "lowest_plasma_frequency_eV": 5.03, "highest_plasma_frequency_eV": 6.12, "resistivity_times_mean_free_path_along_best_axis_1e-16_ohm_m2": 6.59, "resistivity_times_mean_free_path_along_worst_axis_1e-16_ohm_m2": 9.1, "spin_polarisation_of_current_percent": 2}, "structure": {"cell": {"a": 3.875, "b": 11.663, "c": 3.906}, "sites": [["Ni", "2a", 0, 0, 0], ["Pt", "2c", 0.5, 0, 0.5], ["Pt", "4i", 0, 0.3403, 0], ["Pt", "4j", 0, 0.1653, 0.5]], "relaxed_in": "r²SCAN", "starting_structure": "a calculated one from the Alexandria database"}, "ground_state": {"method": "r²SCAN", "program": "dft", "energy_above_hull_meV_per_atom": 0, "magnetic_order": "ferromagnetic", "kind_of_order_is_decided_in_this_method": false}, "notes_on_the_results": {"notes": ["The plasma frequency is 6.12 eV along a, 5.44 along c and 5.03 along b, with a root mean square of 5.55.", "The resistivity times λ is 6.59 × 10⁻¹⁶ Ω m² along a, 7.82 along c and 9.10 along b, with a harmonic mean of 7.70.", "The mean plasma frequency is 3.97 eV for the majority spin and 3.88 eV for the minority spin, which add in squares. In these sums the two spins have 0.42 and 0.58 states per eV and atom, with root-mean-square velocities of 4.58 and 3.80 × 10⁵ m/s. With one relaxation time, the current's spin polarisation is 2%, in favour of the majority spin.", "The remaining notes are on the crystal's structure and ground state.", "A distortion to a lower symmetry strains the crystal by up to 0.3% and shifts atoms by up to 0.02 Å, which is averaged out in the structure that is given.", "Spin–orbit coupling takes the ground state's density of states at the Fermi level from 1.03 to 1.34 per eV per atom. So large a change may come from a sharp peak, and is then unreliable."]}, "run_times": {"this_property": ["r²SCAN single point with band energies, 38 runs (6 atoms, 972 k-points, spin-polarised): from 23 s (bands at 550 k-points) to 48 s (bands at 624 k-points) on 16 vCPUs (AMD EPYC), summing to 19 min.", "BoltzTraP2, band interpolation and Boltzmann transport, 3 runs (6 atoms, 16 bands): from 19 s (226 irreducible k-points) to 31 s (1,650 irreducible k-points) on 4 vCPUs (AMD EPYC), summing to 72 s.", "BoltzTraP2, band interpolation and Boltzmann transport, 2 runs (6 atoms, 17 bands): 70 s (4,632 irreducible k-points) and 7.7 min (13,090 irreducible k-points) on 32 vCPUs.", "Together these used 9.8 vCPU-hours."]}}